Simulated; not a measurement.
{"formula": "SrRhPdSn2", "space_group": "P4/nmm", "property": "optical response and colour of a metal", "method": {"name": "r²SCAN", "program": "dft", "known_error": "In our tests on 21 metals, its reflectance near 633 nm missed the measured one by 4 percentage points in the median, but by 19 to 28 in copper, TiN and AuAl₂, and in an earlier test by 38 in VN."}, "notes": ["The spectrum is that of independent particles, without local fields or spin–orbit coupling. The free electrons' damping isn't calculated, but taken as 0.1 eV. The transitions between bands are smeared by 0.1 eV, and their lifetimes, which would smooth peaks and dips, are left out.", "A reflectance is a flat surface's at normal incidence, and the colour is that of its mirror reflection in daylight. They and ε are means over polarisations. The film is free-standing and has that mean ε, and the sunlight is AM1.5G. The sphere is far smaller than the wavelength, and a value for a range is a mean over photon energy.", "The lowest plasmon is taken as the first energy at which ε₁ rises through zero with an ε₂ under 2, or under 5 if that zero is sharp. The strongest peak of energy loss can lie far higher. Over 8 eV ε₁ often grazes zero, so the plasmon can be many eV wide, and another zero could have counted. Its energy hasn't been tested against measurement."], "values": {"unscreened_plasma_energy_of_free_electrons_eV": 4.42, "least_unscreened_plasma_energy_over_polarisations_eV": 3.0, "polarisation_of_plasmon_and_onset": "across c", "lowest_plasmon_eV": 11.26, "interband_onset_eV": null, "reflectance_percent": {"450 nm": 39, "550 nm": 61, "633 nm": 61, "650 nm": 62}, "permittivity_at_633_nm": {"ε1": -7.2, "ε2": 9.8}, "interband_ε2": {"0.5 eV": 77, "0.75 eV": 57, "1 eV": 38, "1.25 eV": 21, "1.5 eV": 13, "2 eV": 9.6, "3 eV": 7.0, "5 eV": 6.7}, "plasmonic_quality_−ε1/ε2_at_633_nm": 0.74, "colour_CIELAB": {"L*": 81, "a*": -2, "b*": 19, "C*": 19}, "sunlight_absorbed_by_an_opaque_piece_percent": 34, "daylight_through_a_10_nm_film_percent": 47, "width_of_hyperbolic_range_eV": 0.0, "absorption_of_a_small_sphere_in_water_um2_per_um3": {"400 to 700 nm": 33, "700 to 1350 nm": 5.2}, "mean_interband_ε2_from_800_to_2500_nm": 38}, "structure": {"origin_choice": 2, "cell": {"a": 4.707, "c": 10.286}, "sites": [["Sr", "2c", 0.25, 0.25, 0.2439], ["Rh", "2c", 0.25, 0.25, 0.6236], ["Pd", "2a", 0.75, 0.25, 0], ["Sn", "2b", 0.75, 0.25, 0.5], ["Sn", "2c", 0.25, 0.25, 0.8759]], "relaxed_in": "r²SCAN", "starting_structure": "a calculated one from the Open Quantum Materials Database"}, "ground_state": {"method": "r²SCAN", "program": "dft", "energy_above_hull_meV_per_atom": 3, "magnetic_order": "none"}, "notes_on_the_results": {"notes": ["The free electrons' plasma energy is 4.42 eV (5.0 across c and 3.0 along c). The plasmon is given for light polarised across c, where the crystal conducts best. That polarisation's ε₁ first rises through zero at 2.58 eV, but with an ε₂ of 6.1 that is too damped to count as a plasmon. The lowest zero that is sharp, or has little loss, is the plasmon at 11.26 eV.", "Up to 8 eV, the mean ε₂ of the transitions between bands has local peaks of 7.0 at 3.0 eV and 6.8 at 5.0 eV. For light polarised across c, the ε₂ of the transitions between bands is already over 1 at 0.3 eV, the lowest energy that is looked at, so no onset is given. A clear window, in which it stays under 1 just above the plasmon, is looked for only where the plasmon lies under 5 eV.", "At 633 nm, by axis, ε is −5.4 + 9.4i across c and −11 + 10i along c. Depending on the polarisation, it reflects 56% across c and 70% along c, a contrast of 13 points by the unrounded values.", "The absorption of a small sphere of it in water has no strong, clear peak between 0.5 and 5 eV. The sphere's plasmon needs ε₁ near −3.5 and a small ε₂.", "From 5.97 eV to 7.55 eV, ε₁ is negative for one polarisation and positive for another, and that is the widest of several such stretches. But to count as hyperbolic it has to be larger in size than ε₂ in both, and no such range is 0.05 eV wide. Within that stretch it comes nearest at 7.24 eV, where ε is −0.95 + 4.7i across c and 0.80 + 4.4i along c."]}, "run_times": {"this_property": ["r²SCAN single point with independent-particle optics (10 atoms, 294 k-points, 147-point k-mesh for the optics, 173 bands, k·p interpolation between the k-points): 79 s on 4 vCPUs (AMD EPYC)."]}}